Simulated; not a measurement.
{"title": "Ga(CH₃)₃(g) → Ga(CH₃)₂* + CH₃*, at two bonded surface atoms (bare Ga and bare As) on GaAs(111)A-2×2", "sort": "dissociative adsorption", "process": "epitaxy on GaAs from the vapour, or its doping, pretreatment or contamination", "equation": "Ga(CH₃)₃(g) → Ga(CH₃)₂* + CH₃*", "surface": "GaAs(111)A-2×2: one Ga vacancy in each 2×2 unit. It is clean. The site is two bonded surface atoms (Ga and As), which are bare. In the equation, * marks a group on the surface.", "molecules": ["trimethylgallium"], "series": [{"series": "dissociative adsorption, as the face changes (reaction: Ga(CH₃)₃(g) → Ga(CH₃)₂* + CH₃*; crystal: GaAs; cover of the other sites: none)", "what_changes": "the face", "here": "(111)A-2×2, at two bonded surface atoms (bare Ga and bare As)"}, {"series": "dissociative adsorption, as the reaction changes (crystal: GaAs; face: (111)A-2×2; cover of the other sites: none; at two bonded surface atoms (bare Ga and bare As))", "what_changes": "the reaction", "here": "Ga(CH₃)₃(g) → Ga(CH₃)₂* + CH₃*"}, {"series": "dissociative adsorption, as the crystal changes (reaction: Ga(CH₃)₃(g) → Ga(CH₃)₂* + CH₃*; face: (111)A-2×2; cover of the other sites: none; site: two bonded surface atoms)", "what_changes": "the crystal", "here": "GaAs, at two bonded surface atoms (bare Ga and bare As)"}], "method": {"slab": "The slab has 8 atomic layers, and was built at the bulk's r²SCAN+rVV10 lattice constants. Its lowest two layers are held, as is the underside's ending of H on three dangling bonds in four. The top's reconstruction and cover were chosen, and weren't tested against others. For this record DFT relaxed all but the 33 held atoms of the slab's 102 (Ga₄₅As₄₈H₉), in a periodic cell of 13.83 by 13.83 Å at 60° (1.66 nm²) that is 27.5 Å high.", "dft": "Plane-wave PAW DFT in our DFT code, with a cutoff of 510 eV (around which the plane waves fade out), a 2×2 mesh of k-points shifted from Γ by 0.5 and 0.5 of a step, Gaussian smearing of 0.02 eV and a dipole correction. Each gas is one molecule in a box, at the same cutoff. Structures were converged on r²SCAN+rVV10's own forces, to 0.03 eV/Å unless a doubt says otherwise, by our optimiser, in which a learned potential only chooses the next point. Each energy is then a single point with a search for lower electronic states, magnetic ones included. The values in HSE06-D3(BJ), rev-vdW-DF2, RPBE and ωB97M-V are such single points on r²SCAN+rVV10's structures, and not those methods' own minima or saddles. RPBE has no dispersion term, so can put a state that dispersion binds, as it does a large adsorbed molecule, far too high.", "search": "Paths were searched with the potential PET-MAD (PET-MAD-S 1.6, learned from r²SCAN without spin), with D3(BJ) added. From 2 choices of reacting atoms it relaxed 97 poses with the bonds half made, tried to climb from 15 of them to saddles, and drove the bonds from 10 other starts, and found 11 paths, repeats included. The choices were of these sorts: Ga(CH₃)₂ goes to the Ga atom and CH₃ to the As atom; Ga(CH₃)₂ goes to the As atom and CH₃ to the Ga atom. One of the lowest paths was then tried in DFT. Each saddle has a negative curvature in DFT, and was followed down on both sides. A lower path, or another reaction altogether, may exist. Any barrier between the gas and the path's start wasn't searched for in DFT.", "zero_point_terms": "They are harmonic, from the vibrations of 19 atoms at and around the reacting bonds, with all the others held. Each is for r²SCAN+rVV10's own states, and needn't suit a method whose value is between others.", "warnings": "The optimiser's points go through the program's interface for dynamics, which can warn of a trajectory's energy whenever the search jumps to an unrelated structure. A real change of electronic state at a given structure shows against its single point, and is then listed as a doubt."}, "known_errors": ["This sort of step missed our check against measurements. Against 3 measured activation energies of hydrides' and HCl's sticking on Si(001) and Ge(001), with zero-point terms added and the lowest of our mechanisms for each, r²SCAN+rVV10 was off by 0.33 eV on average (98% of their mean size), and too low in each. On the same structures the error was 0.26 eV (77%) in HSE06-D3(BJ), 0.21 eV (62%) in rev-vdW-DF2, 0.19 eV (57%) in RPBE. An apparent activation energy of sticking is only a rough measure of the saddle's energy from the gas.", "In 94 random steps of this kind, a second search with two to four times the tries found a path more than 0.1 eV lower, or one with no barrier, in 6, where barriers averaged 1.0 eV. Six slower ones hadn't ended, and neither search can find a mechanism that wasn't among its routes.", "On our structures, mostly of non-metals, VASP's single points repeated 133 of r²SCAN+rVV10's barriers to 0.008 eV on average (1% of their mean size), and 159 reaction energies to 0.012 eV (1%). A finer k-mesh moved such values by under 0.01 eV on average (under 1%), and by 0.17 eV at most.", "Energies are electronic ones, extrapolated to no smearing, with no zero-point, thermal or entropy terms and no spin–orbit coupling. They hold for this slab and coverage, and the slab's size wasn't varied for this case."], "reacting_bonds": {"site_and_mechanism": "Ga(CH₃)₂ goes to the As atom and CH₃ to the Ga atom", "bonds_to_form": ["Ga103–As13", "C104–Ga4"], "bonds_to_break": ["Ga103–C104"]}, "outcome": "One saddle was found on the path.", "values": [{"quantity": "barrier", "definition": "The energy of the saddle less that of the path's start.", "eV": {"r²SCAN+rVV10": 0.04, "HSE06-D3(BJ)": 0.08, "rev-vdW-DF2": 0.18, "RPBE": 0.29, "ωB97M-V": 0.14}, "agreement": "The slab's 4 methods with dispersion span 0.14 eV.", "zero_point_term_to_add_eV": {"r²SCAN+rVV10": 0.03}}, {"quantity": "saddle's energy from the gas", "definition": "The energy of the saddle less that of the reactants apart. It's negative where the saddle lies below the gas's level.", "eV": {"r²SCAN+rVV10": -0.63, "HSE06-D3(BJ)": -0.74, "rev-vdW-DF2": -0.35, "RPBE": 0.57, "ωB97M-V": -0.58}, "agreement": "The slab's 4 methods with dispersion agree on the sign, and span 0.39 eV, or 62% of r²SCAN+rVV10's value. RPBE, without dispersion, has the opposite sign to r²SCAN+rVV10.", "zero_point_term_to_add_eV": {"r²SCAN+rVV10": 0.07}}, {"quantity": "reverse barrier", "definition": "The energy of the saddle less that of the path's end.", "eV": {"r²SCAN+rVV10": 0.6, "HSE06-D3(BJ)": 0.67, "rev-vdW-DF2": 0.54, "RPBE": 0.55, "ωB97M-V": 0.61}, "agreement": "The slab's 4 methods with dispersion span 0.13 eV, or 22% of r²SCAN+rVV10's value.", "zero_point_term_to_add_eV": {"r²SCAN+rVV10": 0.01}}, {"quantity": "largest rise", "definition": "Each method's own largest rise from one state to a later one, between the reactants and the products, among the states that it calculated. In r²SCAN+rVV10 it's from the path's start to the saddle.", "eV": {"r²SCAN+rVV10": 0.04, "HSE06-D3(BJ)": 0.08, "rev-vdW-DF2": 0.18, "RPBE": 0.57, "ωB97M-V": 0.14}, "agreement": "The slab's 4 methods with dispersion span 0.14 eV.", "zero_point_term_to_add_eV": {"r²SCAN+rVV10": 0.03}}, {"quantity": "adsorption energy", "definition": "The energy of the path's start less that of the reactants apart. It's negative where the gas binds, before it reacts. Only places near the reacting sites were searched.", "eV": {"r²SCAN+rVV10": -0.67, "HSE06-D3(BJ)": -0.81, "rev-vdW-DF2": -0.53, "RPBE": 0.28, "ωB97M-V": -0.72}, "agreement": "The slab's 4 methods with dispersion agree on the sign, and span 0.28 eV, or 42% of r²SCAN+rVV10's value. RPBE, without dispersion, has the opposite sign to r²SCAN+rVV10.", "zero_point_term_to_add_eV": {"r²SCAN+rVV10": 0.04}}, {"quantity": "reaction energy", "definition": "The energy of the path's end less that of the reactants apart. It's negative where the step releases energy. The product is the minimum in which this path ends, and may not be the lowest.", "eV": {"r²SCAN+rVV10": -1.23, "HSE06-D3(BJ)": -1.41, "rev-vdW-DF2": -0.89, "RPBE": 0.02, "ωB97M-V": -1.19}, "agreement": "The slab's 4 methods with dispersion agree on the sign, and span 0.52 eV, or 42% of r²SCAN+rVV10's value.", "zero_point_term_to_add_eV": {"r²SCAN+rVV10": 0.06}}], "rate_constants": {"about": "log₁₀ of rates in s⁻¹ over one saddle at one site, by harmonic transition-state theory. Each takes its method's energies, and r²SCAN+rVV10's quantum vibrations of the atoms that the zero-point terms cover, with those under 50 cm⁻¹ raised to that. The spread is that of the methods with dispersion. It isn't the whole error, since tunnelling, other paths, anharmonic motion and the other atoms' entropy are left out. None is given where a barrier is too low for the theory, or from a molecule that the method binds by under 3kT. They haven't been checked against measurements, and aren't rates of growth or etching.", "tables": [{"of": "From the gas over the saddle. It's for a free site and an ideal gas at 1 Torr, and holds while adsorbed molecules mostly desorb again. None is given where they would mostly fill the site.", "rates": [{"celsius": 400, "log10_per_second": {"r²SCAN+rVV10": 2.9, "HSE06-D3(BJ)": 3.7, "rev-vdW-DF2": 0.7, "RPBE": -6.1, "ωB97M-V": 2.5}, "spread_in_decades": 3.0}, {"celsius": 550, "log10_per_second": {"r²SCAN+rVV10": 2.2, "HSE06-D3(BJ)": 2.8, "rev-vdW-DF2": 0.4, "RPBE": -5.2, "ωB97M-V": 1.9}, "spread_in_decades": 2.4}, {"celsius": 700, "log10_per_second": {"r²SCAN+rVV10": 1.7, "HSE06-D3(BJ)": 2.3, "rev-vdW-DF2": 0.3, "RPBE": -4.5, "ωB97M-V": 1.5}, "spread_in_decades": 2.0}]}, {"of": "From the path's start over the saddle. The molecule can desorb instead, so this doesn't rank gases by how readily they react.", "rates": [{"celsius": 400, "log10_per_second": {"r²SCAN+rVV10": 10.8, "HSE06-D3(BJ)": 10.5, "rev-vdW-DF2": 9.7, "RPBE": null, "ωB97M-V": 10.0}, "spread_in_decades": 1.1}, {"celsius": 550, "log10_per_second": {"r²SCAN+rVV10": 10.9, "HSE06-D3(BJ)": 10.6, "rev-vdW-DF2": 10.0, "RPBE": null, "ωB97M-V": 10.2}, "spread_in_decades": 0.9}, {"celsius": 700, "log10_per_second": {"r²SCAN+rVV10": 10.9, "HSE06-D3(BJ)": 10.7, "rev-vdW-DF2": 10.2, "RPBE": null, "ωB97M-V": 10.4}, "spread_in_decades": 0.7}]}, {"of": "Backwards from the path's end over the saddle.", "rates": [{"celsius": 400, "log10_per_second": {"r²SCAN+rVV10": 7.4, "HSE06-D3(BJ)": 6.9, "rev-vdW-DF2": 7.9, "RPBE": 7.8, "ωB97M-V": 7.4}, "spread_in_decades": 1.0}, {"celsius": 550, "log10_per_second": {"r²SCAN+rVV10": 8.3, "HSE06-D3(BJ)": 7.8, "rev-vdW-DF2": 8.6, "RPBE": 8.6, "ωB97M-V": 8.2}, "spread_in_decades": 0.8}, {"celsius": 700, "log10_per_second": {"r²SCAN+rVV10": 8.8, "HSE06-D3(BJ)": 8.4, "rev-vdW-DF2": 9.1, "RPBE": 9.1, "ωB97M-V": 8.8}, "spread_in_decades": 0.7}]}]}, "notes": ["Where two minima follow each other on the path, the saddle between them wasn't located. They can differ in conformation or in bonding."], "states": {"about": "All of these are r²SCAN+rVV10's, unless a key names another method. An atom's number is its place in the cell, and a bonded neighbour is any atom within about 1.3 times the sum of the covalent radii, which at a saddle can be a mere contact. Energies count from the surface before the step, with any arriving gas far away. An imaginary wavenumber is from DFT's curvature along a direction that the optimiser's model gave, so its size is a lower limit. A slab's gap and edges are those of the whole thin slab at its k-points, surface states and underside included, so they aren't the material's own. Those points omit Γ, so they can overstate even the slab's gap, and serve only to compare states. Where a molecule has no bound empty level, its LUMO is a state of its box. The dipole is the whole cell's, and is positive where its positive end is on top.", "in_order": [{"state": "the surface before the step", "is": "a minimum", "bonded_neighbours_Å": {"Ga4": "As13 2.40, As17 2.40, As14 2.49", "As13": "Ga4 2.40, Ga3 2.40, Ga25 2.50"}, "bader_charges_e": {"Ga4": 0.63, "As13": -0.56}, "gap_eV": {"r²SCAN+rVV10": 1.33, "HSE06-D3(BJ)": 1.68}, "band_edges_from_the_vacuum_eV": {"r²SCAN+rVV10": {"highest_filled": -4.57, "lowest_empty": -3.23}, "HSE06-D3(BJ)": {"highest_filled": -4.68, "lowest_empty": -2.99}}, "dipole_e_Å": 0.04}, {"state": "the arriving gas", "is": "a molecule of GaC₃H₉", "lengths_Å": {"Ga103–C104": 1.96}, "bonded_neighbours_Å": {"Ga103": "C108 1.96, C104 1.96, C112 1.96", "C104": "H106 1.09, H107 1.09, H105 1.09, Ga103 1.96"}, "bader_charges_e": {"Ga103": 1.31, "C104": -0.41}, "homo_lumo_gap_eV": {"r²SCAN+rVV10": 5.45, "HSE06-D3(BJ)": 6.18}}, {"state": "the path's start", "is": "a minimum", "energy_eV": -0.67, "lengths_Å": {"Ga103–As13": 2.91, "C104–Ga4": 3.09, "Ga103–C104": 1.98}, "bonded_neighbours_Å": {"Ga4": "As17 2.40, As13 2.40, As14 2.49", "As13": "Ga4 2.40, Ga3 2.41, Ga25 2.50, Ga103 2.91", "Ga103": "C112 1.96, C108 1.98, C104 1.98, As13 2.91", "C104": "H105 1.09, H106 1.10, H107 1.10, Ga103 1.98"}, "bader_charges_e": {"Ga4": 0.68, "As13": -0.65, "Ga103": 1.28, "C104": -0.42, "sum over the atoms from the gas": -0.11}, "gap_eV": {"r²SCAN+rVV10": 1.35, "HSE06-D3(BJ)": 1.7}, "dipole_e_Å": -0.05}, {"state": "intermediate 1", "is": "a minimum", "energy_eV": -0.64, "lengths_Å": {"Ga103–As13": 2.66, "C104–Ga4": 2.38, "Ga103–C104": 2.12}}, {"state": "the saddle", "is": "a saddle", "energy_eV": -0.63, "lengths_Å": {"Ga103–As13": 2.51, "C104–Ga4": 2.12, "Ga103–C104": 2.39}, "angles_deg": {"C104–Ga103–As13": 101, "Ga103–C104–Ga4": 78}, "imaginary_wavenumber_per_cm": 35, "bonded_neighbours_Å": {"Ga4": "C104 2.12, As17 2.43, As13 2.48, As14 2.53", "As13": "Ga3 2.40, Ga4 2.48, Ga25 2.50, Ga103 2.51", "Ga103": "C112 1.95, C108 1.96, C104 2.39, As13 2.51", "C104": "H105 1.09, H106 1.09, H107 1.10, Ga4 2.12, Ga103 2.39"}, "bader_charges_e": {"Ga4": 0.81, "As13": -0.78, "Ga103": 1.24, "C104": -0.5, "sum over the atoms from the gas": -0.01}, "gap_eV": {"r²SCAN+rVV10": 1.33, "HSE06-D3(BJ)": 1.69}, "dipole_e_Å": 0.24}, {"state": "the path's end", "is": "a minimum", "energy_eV": -1.23, "lengths_Å": {"Ga103–As13": 2.52, "C104–Ga4": 1.98, "Ga103–C104": 4.11}, "bonded_neighbours_Å": {"Ga4": "C104 1.98, As17 2.45, As13 2.48, As14 2.55", "As13": "Ga3 2.39, Ga25 2.48, Ga4 2.48, Ga103 2.52", "Ga103": "C112 1.97, C108 2.00, As13 2.52, As21 2.60", "C104": "H107 1.09, H106 1.09, H105 1.09, Ga4 1.98"}, "bader_charges_e": {"Ga4": 0.92, "As13": -0.77, "Ga103": 1.15, "C104": -0.38, "sum over the atoms from the gas": -0.11}, "gap_eV": {"r²SCAN+rVV10": 1.35, "HSE06-D3(BJ)": 1.71}, "dipole_e_Å": -0.04, "other_bonds_since_the_reactants": "As21–Ga103 formed"}]}, "structures": {"about": "Positions in Å of the reacting groups and the atoms that hold them, with the vacuum along +z. The slab is periodic in its plane, so two bonded atoms may be printed a cell apart. The minima and saddles are r²SCAN+rVV10's.", "the path's start": "Ga3 12.61 2.15 17.47; Ga4 9.40 4.03 17.47; As13 10.24 1.78 17.38; As14 6.92 4.00 17.31; As17 10.24 6.27 17.40; As21 10.24 -1.73 17.41; Ga25 10.35 1.96 14.88; Ga103 10.21 1.81 20.29; C104 9.87 3.75 20.51; H105 10.67 4.39 20.13; H106 8.91 4.10 20.11; H107 9.81 3.93 21.59; C108 12.09 1.23 20.54; H109 12.27 1.17 21.62; H110 12.29 0.24 20.12; H111 12.84 1.93 20.15; C112 8.77 0.54 20.69; H113 8.79 0.33 21.76; H114 7.79 0.94 20.44; H115 8.90 -0.40 20.16", "the saddle": "Ga3 12.69 2.16 17.44; Ga4 9.40 4.06 17.94; As13 10.31 1.85 17.31; As14 6.95 3.99 17.31; As17 10.26 6.27 17.40; As21 10.24 -1.73 17.42; Ga25 10.32 1.98 14.81; Ga103 9.88 1.95 19.78; C104 9.30 4.26 20.05; H105 10.24 4.68 20.41; H106 8.59 5.08 19.95; H107 8.86 3.66 20.86; C108 11.65 2.09 20.60; H109 11.56 2.24 21.68; H110 12.21 1.17 20.43; H111 12.23 2.93 20.19; C112 8.32 1.03 20.52; H113 8.37 1.12 21.61; H114 7.39 1.46 20.17; H115 8.34 -0.02 20.25", "the path's end": "Ga3 12.70 2.16 17.46; Ga4 9.35 4.08 18.19; As13 10.32 1.94 17.39; As14 6.96 4.00 17.31; As17 10.25 6.23 17.44; As21 10.35 -1.83 17.39; Ga25 10.34 1.95 14.91; Ga103 10.18 0.11 19.11; C104 9.23 3.96 20.16; H105 10.23 3.94 20.59; H106 8.70 4.83 20.56; H107 8.70 3.06 20.47; C108 11.86 0.08 20.19; H109 11.54 0.09 21.23; H110 12.48 -0.80 20.03; H111 12.50 0.95 20.03; C112 8.58 0.02 20.26; H113 8.92 0.13 21.29; H114 7.86 0.81 20.04; H115 8.07 -0.94 20.15"}, "run_times": ["relaxations with the learned potential PET-MAD and D3(BJ) (102 atoms): 23 s on 8 vCPUs (AMD EPYC).", "search for the step's paths with the learned potential PET-MAD and D3(BJ) (115 atoms): 2,094 s on 16 vCPUs (Intel Xeon).", "r²SCAN+rVV10 relaxation in our DFT code, with the learned potential PET-MAD choosing the steps, 4 runs (102 to 115 atoms): 189 to 684 s each on 16 vCPUs (AMD EPYC, Intel Xeon).", "r²SCAN+rVV10 single point in our DFT code, with a search for lower electronic states, 8 runs (102 to 115 atoms): 274 to 1,064 s each on 16 vCPUs (AMD EPYC, Intel Xeon).", "r²SCAN+rVV10 relaxation of a molecule in our DFT code, with the learned potential PET-MAD choosing the steps (13 atoms): 19 s on 8 vCPUs (AMD EPYC).", "r²SCAN+rVV10 single point of a molecule in our DFT code, with a search for lower electronic states (13 atoms): 30 s on 8 vCPUs (AMD EPYC).", "r²SCAN+rVV10 search for saddles and their ends in our DFT code, with the learned potential PET-MAD choosing the steps (115 atoms): 2,585 s on 16 vCPUs (AMD EPYC).", "rev-vdW-DF2 single point of a molecule in our DFT code, with a search for lower electronic states (13 atoms): 15 s on 8 vCPUs (AMD EPYC).", "RPBE single point of a molecule in our DFT code, with a search for lower electronic states (13 atoms): 14 s on 8 vCPUs (AMD EPYC).", "HSE06-D3(BJ) single point of a molecule in our DFT code, with a search for lower electronic states (13 atoms): 25 s on 8 vCPUs (AMD EPYC).", "ωB97M-V single point of a molecule in our DFT code, with a search for lower electronic states (13 atoms): 55 s on 8 vCPUs (AMD EPYC).", "rev-vdW-DF2 single point in our DFT code, with a search for lower electronic states (102 atoms): 377 s on 16 vCPUs (AMD EPYC 9755).", "RPBE single point in our DFT code, with a search for lower electronic states (102 atoms): 339 s on 16 vCPUs (AMD EPYC 9755).", "HSE06-D3(BJ) single point in our DFT code, with a search for lower electronic states (102 atoms): 1,912 s on 32 vCPUs (AMD EPYC 9755).", "ωB97M-V single point in our DFT code, with a search for lower electronic states (102 atoms): 6,812 s on 32 vCPUs (AMD EPYC 9755).", "rev-vdW-DF2 single points on 3 structures in our DFT code, with a search for lower electronic states (115 atoms): 676 s on 16 vCPUs (AMD EPYC).", "RPBE single points on 3 structures in our DFT code, with a search for lower electronic states (115 atoms): 669 s on 16 vCPUs (Intel Xeon).", "HSE06-D3(BJ) single points on 3 structures in our DFT code, with a search for lower electronic states (115 atoms): 4,595 s on 32 vCPUs (Intel Xeon).", "ωB97M-V single points on 3 structures in our DFT code, with a search for lower electronic states (115 atoms): 20,568 s on 32 vCPUs (Intel Xeon).", "r²SCAN+rVV10 force constants by finite differences in our DFT code, 4 runs (102 to 115 atoms): 3,085 to 7,742 s each on 16 vCPUs (AMD EPYC, Intel Xeon).", "r²SCAN+rVV10 force constants by finite differences in our DFT code (13 atoms): 217 s on 8 vCPUs (AMD EPYC)."]}